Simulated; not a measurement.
{"formula": "Zn2P2S6", "space_group": "C2/m", "property": "infrared spectrum", "method": {"name": "r²SCAN+rVV10, from the harmonic vibrations at Γ and the Born charges, with the response to a field in r²SCAN", "program": "dft", "known_error": "In our tests of r²SCAN on 200 measured infrared and Raman lines of 41 crystals, half of the frequencies were within 1.6% and nine in ten within 7%, soft ones worst, but no intensity was compared with a measurement."}, "notes": ["By symmetry, the optical modes are 8Ag + 7Bg, seen in Raman spectra alone; and 5Au + 7Bu, seen in infrared spectra alone.", "Only a few kinds of bond are examined in naming a mode's motion, so it may also stretch others.", "The lines are at their harmonic, transverse frequencies. Stability away from Γ wasn't calculated. Intensities are areas, averaged over directions and for a mole of the formula as it's written. A relative one has the largest as 100, and is null where symmetry forbids the line. Brackets give the direction of the field that is absorbed. Only the main shares of the kinetic energy are given.", "The remaining notes are on the crystal's structure and ground state.", "The gap in r²SCAN+rVV10 is typically 20 to 30% too narrow, by our tests."], "caution": "Some of these results are doubtful; see the notes after them.", "values": {"infrared_active_lines": 12, "strongest_line_cm-1": 565, "its_intensity_km_per_mol": 1018, "total_intensity_km_per_mol": 3474, "highest_polar_longitudinal_frequency_cm-1": 600, "lines": [{"frequency_cm-1": 57, "symmetry": "Bg", "relative_intensity": null, "raman_active": true, "kinetic_energy": "Zn 86%"}, {"frequency_cm-1": 84, "symmetry": "Bg", "relative_intensity": null, "raman_active": true, "kinetic_energy": "S 57%, Zn 37%", "motion": "turns P₂S₆ groups"}, {"frequency_cm-1": 84, "symmetry": "Ag", "relative_intensity": null, "raman_active": true, "kinetic_energy": "S 59%, Zn 34%", "motion": "turns P₂S₆ groups"}, {"frequency_cm-1": 111, "symmetry": "Bu (⊥ b)", "relative_intensity": 43, "raman_active": false, "kinetic_energy": "Zn 65%, S 27%", "motion": "stretches Zn–S"}, {"frequency_cm-1": 113, "symmetry": "Au (∥ b)", "relative_intensity": 43, "raman_active": false, "kinetic_energy": "Zn 65%, S 27%", "motion": "stretches Zn–S"}, {"frequency_cm-1": 130, "symmetry": "Ag", "relative_intensity": null, "raman_active": true, "kinetic_energy": "Zn 63%, S 35%", "motion": "stretches Zn–S"}, {"frequency_cm-1": 130, "symmetry": "Bg", "relative_intensity": null, "raman_active": true, "kinetic_energy": "Zn 62%, S 36%", "motion": "stretches Zn–S"}, {"frequency_cm-1": 134, "symmetry": "Bu (⊥ b)", "relative_intensity": 2, "raman_active": false, "kinetic_energy": "Zn 53%, P 37%", "motion": "stretches Zn–S"}, {"frequency_cm-1": 181, "symmetry": "Bu (⊥ b)", "relative_intensity": 7, "raman_active": false, "kinetic_energy": "S 96%", "motion": "bends P₂S₆ groups"}, {"frequency_cm-1": 181, "symmetry": "Au (∥ b)", "relative_intensity": 8, "raman_active": false, "kinetic_energy": "S 96%", "motion": "bends P₂S₆ groups"}, {"frequency_cm-1": 190, "symmetry": "Bg", "relative_intensity": null, "raman_active": true, "kinetic_energy": "S 86%", "motion": "turns P₂S₆ groups"}, {"frequency_cm-1": 208, "symmetry": "Au (∥ b)", "relative_intensity": 0, "raman_active": false, "kinetic_energy": "S 100%", "motion": "bends P₂S₆ groups"}, {"frequency_cm-1": 224, "symmetry": "Bg", "relative_intensity": null, "raman_active": true, "kinetic_energy": "S 87%", "motion": "bends P₂S₆ groups"}, {"frequency_cm-1": 227, "symmetry": "Ag", "relative_intensity": null, "raman_active": true, "kinetic_energy": "S 87%", "motion": "bends P₂S₆ groups"}, {"frequency_cm-1": 255, "symmetry": "Bu (⊥ b)", "relative_intensity": 11, "raman_active": false, "kinetic_energy": "S 87%", "motion": "bends P₂S₆ groups"}, {"frequency_cm-1": 258, "symmetry": "Au (∥ b)", "relative_intensity": 10, "raman_active": false, "kinetic_energy": "S 87%", "motion": "bends P₂S₆ groups"}, {"frequency_cm-1": 258, "symmetry": "Ag", "relative_intensity": null, "raman_active": true, "kinetic_energy": "S 97%", "motion": "bends P₂S₆ groups"}, {"frequency_cm-1": 277, "symmetry": "Bg", "relative_intensity": null, "raman_active": true, "kinetic_energy": "S 81%, P 19%", "motion": "bends P₂S₆ groups"}, {"frequency_cm-1": 278, "symmetry": "Ag", "relative_intensity": null, "raman_active": true, "kinetic_energy": "S 81%, P 18%", "motion": "bends P₂S₆ groups"}, {"frequency_cm-1": 301, "symmetry": "Bu (⊥ b)", "relative_intensity": 11, "raman_active": false, "kinetic_energy": "S 66%, P 22%", "motion": "bends P₂S₆ groups"}, {"frequency_cm-1": 386, "symmetry": "Ag", "relative_intensity": null, "raman_active": true, "kinetic_energy": "S 82%, P 18%", "motion": "stretches P–P"}, {"frequency_cm-1": 450, "symmetry": "Bu (⊥ b)", "relative_intensity": 5, "raman_active": false, "kinetic_energy": "S 75%, P 25%", "motion": "stretches P–S symmetrically"}, {"frequency_cm-1": 563, "symmetry": "Bu (⊥ b)", "relative_intensity": 100, "raman_active": false, "kinetic_energy": "P 60%, S 39%", "motion": "stretches P–S antisymmetrically"}, {"frequency_cm-1": 563, "symmetry": "Ag", "relative_intensity": null, "raman_active": true, "kinetic_energy": "P 63%, S 37%", "motion": "stretches P–S antisymmetrically"}, {"frequency_cm-1": 565, "symmetry": "Bg", "relative_intensity": null, "raman_active": true, "kinetic_energy": "P 62%, S 38%", "motion": "stretches P–S antisymmetrically"}, {"frequency_cm-1": 565, "symmetry": "Ag", "relative_intensity": null, "raman_active": true, "kinetic_energy": "P 78%, S 22%", "motion": "stretches P–S"}, {"frequency_cm-1": 565, "symmetry": "Au (∥ b)", "relative_intensity": 100, "raman_active": false, "kinetic_energy": "P 60%, S 39%", "motion": "stretches P–S antisymmetrically"}]}, "structure": {"cell": {"a": 5.946, "b": 10.297, "c": 6.758, "beta": 106.93}, "sites": [["Zn", "4g", 0, 0.1674, 0], ["P", "4i", 0.4434, 0, 0.8303], ["S", "4i", 0.2505, 0, 0.2462], ["S", "8j", 0.2474, 0.3345, 0.2474]], "relaxed_in": "r²SCAN+rVV10", "starting_structure": "a calculated one from the Materials Project"}, "ground_state": {"method": "r²SCAN+rVV10", "program": "dft", "energy_above_hull_meV_per_atom": 0, "magnetic_order": "none"}, "notes_on_the_results": {"notes": ["The second strongest line, at 563 cm⁻¹, is 100% as strong as the strongest, so a small error could make them change places.", "The Born charges, as means over directions and each element's atoms, are 2.43 for Zn, 2.29 for P and −1.58 for S. A line's dipole needn't follow from the mean Born charges, since their principal values run from 1.38 to 2.96 for Zn, from 0.75 to 3.06 for P and from −2.58 to −0.67 for S."]}, "run_times": {"this_property": ["r²SCAN+rVV10 finite-difference Γ-point phonons with their ground state (10 atoms, 84 k-points): 46 s on 16 vCPUs (AMD EPYC).", "r²SCAN DFPT permittivity and Born charges with their ground state (10 atoms, 84 k-points, further k-points of its own for the field's response): 21 s on 16 vCPUs (AMD EPYC).", "Together these used 18 vCPU-minutes."]}}